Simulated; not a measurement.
{"property": "adsorption energy", "adsorbate": "SiH2Cl2", "adsorbate_name": "dichlorosilane", "adsorbate_formula": "H2Cl2Si", "surface": "bare NiAl(110)", "series": ["Adsorption of the chlorosilanes on bare NiAl(110), changing the number of Cl", "Adsorption of the disubstituted silanes, SiH2X2, on bare NiAl(110), changing the group X", "Adsorption of SiH2Cl2 on bare silicides and aluminides, changing the compound"], "definition": "The energy of the slab with one adsorbate, less those of the relaxed clean slab and the free adsorbate, so that a negative one means binding. It has no zero-point, thermal or spin–orbit term.", "method": "Plane-wave PAW DFT, with a dipole correction and Gaussian smearing of 0.2 eV, extrapolated to none. r²SCAN+rVV10 relaxed the slabs at a cutoff of 570 eV with a shifted 2×2 mesh, and their energies are single points with a Γ-centred 3×3 mesh. rev-vdW-DF2 and vdW-DF2 each relaxed the lowest structure and its references again, with no search of its own (so a looser form may be lower in it) and with the slab scaled to its own lattice, at 510 eV (570 for vdW-DF2). The free adsorbate is in a box, at Γ with 0.01 eV of smearing. The DFT code's cutoffs are the middle of a smooth edge, and its single points have its search for lower electronic states. The slab's runs have no spin.", "slab": "The slab was cut from the bulk crystal, with 4 atomic layers. The lowest 2 are held at the bulk's places. Its cell has 32 Ni and 32 Al, and one adsorbate on one side, which is 1.08 per nm².", "search": "The learned potential PET-MAD with D3 and another learned potential proposed poses from 208 starts and 48 further moves. DFT took a few steps in 10 trials, and went on to relax 4. The search was for the whole molecule, and didn't look for its reactions, whose products may lie much lower. Starts were put in contact, so a barrier may lie between the gas and a structure here.", "known_errors": "Against 16 measured energies of NH₃ and small organic molecules on Cu, Ag, Au and Pt, r²SCAN+rVV10 failed our check. It missed them by 0.22 eV on average (31% of their mean), always binding too strongly, and changes between like cases by 0.22 eV (42%). The other methods' errors in the energies were 11% in rev-vdW-DF2, 34% in vdW-DF2 and 55% in RPBE (4 cases). None of those adsorbates had Cl or Si. Against the RPA on its own structures, on Cu, Ru, Mo and TiN, r²SCAN+rVV10 bound molecules more strongly by 0.42 eV on average (44%, in 38 cases), and atoms and radicals by 0.45 eV (12%, in 17). rev-vdW-DF2 did so by 21% and 13%. In 70 random cases, two searches that were at least as thorough as this one differed by over 0.05 eV in five (by up to 1.2 eV, or about 50%), and in a sixth only one of them found a minimum with the molecule whole. So a lower structure is missed in a few per cent or more. In 25 cases, 1.3 to 2 times the area moved the energy by 0.02 eV on average (1%), and 0.19 at most. On ten metallic faces two more held layers moved CO's and O's energies by 0.06 eV on average (2%), and by 0.13 at most.", "doubts": ["Some of these results are doubtful; see the notes after them."], "adsorption_energy_eV": {"r²SCAN+rVV10": -1.31, "rev-vdW-DF2": -1.04, "vdW-DF2": 0.11}, "agreement": "The functionals disagree on the sign, which is negative only in r²SCAN+rVV10 and rev-vdW-DF2. They span 1.42 eV, or 108% of r²SCAN+rVV10's value.", "in_r²SCAN+rVV10": {"geometry": {"about": "A bond here is a distance within 0.4 Å of the sum of two covalent radii, or 0.3 Å with H.", "binding": "Its Si is bonded to 2 Ni of the surface; 2 of its H are each bonded to 1 Ni of the surface.", "bonds_to_the_surface": {"adsorbate Si (which had bonds to 2 Cl and 2 H) to surface Ni": {"ang": [2.25, 2.25], "bond_index_ICOBI": [0.28, 0.27]}, "adsorbate H (which had bonds to 1 Si) to surface Ni": {"ang": [1.53, 1.53], "bond_index_ICOBI": [0.25, 0.25]}}, "height_of_its_lowest_Si_over_the_outermost_Al_and_Ni_ang": 1.91, "its_most_changed_bonds_free_and_adsorbed_ang": {"Si–H": [[1.473, 1.774], [1.473, 1.774]], "Si–Cl": [[2.04, 2.08], [2.04, 2.08]]}, "largest_move_in_the_slab_but_for_H_ang": {"Ni": 0.26}, "shortest_distance_to_its_periodic_images_ang": 7.4}, "parts_of_the_energy_eV": {"straining_the_slab": 0.51, "straining_the_adsorbate": 2.18, "joining_the_two_in_those_shapes": -4.0}, "rVV10's_term_within_the_whole_eV": -0.36, "bader_charges_e": {"net_on_the_adsorbate's_atoms": -0.34, "at_its_closest_bonds_before_and_after": {"adsorbate Si (which had bonds to 2 Cl and 2 H)": [2.91, 2.01], "adsorbate H (which had bonds to 1 Si)": [-0.68, -0.4], "surface Ni": [-1.81, -1.36]}}, "dipole_of_the_free_adsorbate_debye": 1.12, "work_function_clean_and_covered_eV": [4.87, 4.97], "d_band_centre_of_the_clean_site_from_the_fermi_level_eV": {"Ni": -1.65}, "vibrations": {"about": "Harmonic and unscaled. The slab is fixed but for atoms bonded to the adsorbate (unless 6.5 or more times as heavy as their partner), so some modes are partly the slab's. The zero-point change is with all of it fixed. The adsorbed list has only modes with over 12% of their kinetic energy on the adsorbate. Modes against the surface are rough, and those under 100 cm⁻¹ aren't listed.", "free_per_cm": [2277, 2264, 956, 874, 713, 596, 584, 522, 186], "adsorbed_per_cm": [1766, 1756, 843, 749, 518, 514, 451, 445, 295, 279, 178, 178, 123, 101], "change_of_zero_point_energy_on_adsorption_eV": -0.06}, "other_relaxed_structures": [{"binding": "Its Si is bonded to 1 Ni of the surface; 2 of its Cl are each bonded to 1 Al of the surface.", "closest_bonds": ["adsorbate Si (which had bonds to 2 Cl and 2 H) to surface Ni, 2.23 Å", "adsorbate Cl (which had bonds to 1 Si) to surface Al, 2.27 Å"], "energy_from_the_same_zero_eV": -1.08}, {"binding": "No atom of it is within bonding distance of the surface, and it has no ordinary hydrogen bond.", "energy_from_the_same_zero_eV": -0.35}, {"binding": "It is split into ClH2Si (bonded to the surface's Al and Ni) and Cl (bonded to the surface's Al and Ni). Within the adsorbate 1 Si–Cl bond opened.", "energy_from_the_same_zero_eV": -1.22}], "structure": {"about": "In Å, from the slab's nearest atom, with z along the outward normal.", "cell_ang": [[11.43, 0.0, 0.0], [-5.715, 8.082, 0.0], [0.0, 0.0, 27.0]], "adsorbate": ["Si -1.40 0.02 1.77", "H 0.35 -0.04 1.49", "H -3.15 0.08 1.49", "Cl -1.35 1.65 3.06", "Cl -1.45 -1.61 3.06"], "nearest_atoms_of_the_slab": ["Ni 0.00 0.00 0.00", "Ni -2.79 0.04 0.00", "Al 1.48 -2.03 -0.08", "Al -4.28 2.06 -0.08", "Al -4.27 -2.02 -0.09", "Al 1.48 2.05 -0.09", "Al -1.39 2.15 -0.13", "Al -1.40 -2.12 -0.13", "Ni -5.72 0.02 -0.26", "Ni 2.93 0.02 -0.26", "Al -4.24 0.02 -2.12", "Al 1.44 0.02 -2.12", "Al -1.40 0.02 -2.12"]}}, "as_the_other_functionals_relaxed_it": {"rev-vdW-DF2": {"lattice_longer_by_percent": 0.8, "bond_from_its_Si_to_Ni_ang": 2.27}, "vdW-DF2": {"lattice_longer_by_percent": 2.8, "bond_from_its_Si_to_Ni_ang": 2.36}}, "orbital_levels_from_the_vacuum_eV": {"about": "An empty level within 1.2 eV of the vacuum is left out.", "r²SCAN+rVV10": {"free_adsorbate": {"highest_filled": -8.08}}}, "notes_on_the_results": {"doubts": ["It counts as whole, but has 2 Si–H bonds stretched by over 18%, and so has gone part of the way to a reaction."]}, "runs_below": "They are those on the slab with its adsorbate, and any that ran out of memory. The references' had like inputs, and are left out with their warnings. The first steps were stopped after six on purpose, which the DFT code can call a failure.", "run_times": ["relaxations with a learned potential, and not DFT (69 atoms): 17 s on one shared H100.", "search for poses with the learned potential PET-MAD-S 1.6.0 and D3 (69 atoms): 514 s on 16 vCPUs (Intel Xeon).", "r²SCAN+rVV10 first steps from several poses in the DFT code, 3 runs (69 atoms): 237 to 538 s each on 8 vCPUs (AMD EPYC).", "r²SCAN+rVV10 relaxation, 2 runs (69 atoms): 55 to 223 s each on 8 vCPUs (AMD EPYC).", "r²SCAN+rVV10 forces at displaced structures, for vibrations, in the DFT code (69 atoms): 1,692 s on 8 vCPUs (AMD EPYC).", "r²SCAN+rVV10 single point, 4 runs (69 atoms): 288 to 487 s each on 8 vCPUs (AMD EPYC).", "rev-vdW-DF2 relaxation (69 atoms): 79 s on 8 vCPUs (AMD EPYC).", "rev-vdW-DF2 single point (69 atoms): 52 s on 8 vCPUs (AMD EPYC).", "vdW-DF2 relaxation (69 atoms): 125 s on 8 vCPUs (AMD EPYC).", "vdW-DF2 single point (69 atoms): 79 s on 8 vCPUs (AMD EPYC)."]}